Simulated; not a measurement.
{"formula": "Mg2Rh5GaSi2", "space_group": "P4/mbm", "property": "electric field gradients and quadrupole couplings", "method": {"name": "r²SCAN", "program": "dft", "known_error": "In our tests on 74 crystals, 83 quadrupole couplings of various elements lay typically 10% from the measured ones, and within 25% four times in five, though small ones can be far off."}, "notes": ["The gradients are for atoms at rest. Vzz is the tensor's principal value of largest size. A coupling is the size of eQVzz/h, for the isotope's tabulated quadrupole moment Q (Stone, IAEA, INDC(NDS)-0833, 2021). A site's number counts its element's sites in the structure's order."], "caution": "Some of these results are doubtful; see the notes after them.", "structure": {"cell": {"a": 9.546, "c": 3.191}, "sites": [["Mg", "4g", 0.1707, 0.6707, 0], ["Rh", "2c", 0, 0.5, 0.5], ["Rh", "8j", 0.0734, 0.2028, 0.5], ["Ga", "2a", 0, 0, 0], ["Si", "4g", 0.3699, 0.8699, 0]], "relaxed_in": "r²SCAN", "starting_structure": "a calculated one from the Alexandria database"}, "values": {"sites": {"Mg": {"Vzz_1e21_V_per_m2": 0.92, "asymmetry": 0.75, "isotope": "25Mg", "quadrupole_coupling_size_MHz": 4.42, "highest_NQR_line_MHz": 1.22}, "Rh1": {"Vzz_1e21_V_per_m2": 2.94, "asymmetry": 0.92}, "Rh2": {"Vzz_1e21_V_per_m2": -4.53, "asymmetry": 0.95}, "Ga": {"Vzz_1e21_V_per_m2": 3.42, "asymmetry": 0.0, "Vzz_axis": "along c", "isotope": "69Ga", "quadrupole_coupling_size_MHz": 14.1, "highest_NQR_line_MHz": 7.07}, "Si": {"Vzz_1e21_V_per_m2": -1.65, "asymmetry": 0.57}}}, "ground_state": {"method": "r²SCAN", "program": "dft", "energy_above_hull_meV_per_atom": 20, "magnetic_order": "none"}, "notes_on_the_results": {"notes": ["By Löwdin's projections, Ga's p orbital along the axis of Vzz holds 0.68 electrons, and the two across it 0.85 each on average. These counts move charge from anions to cations, so they compare only between sites with like neighbours, and to about 0.03 electron. In our tests an imbalance of under 0.2 electron followed the gradient poorly.", "At Mg, Rh1, Rh2 and Si, a coarser mesh of k-points may change the gradient by up to a quarter, or by 0.04 × 10²¹ V/m² where it is small.", "Where the asymmetry is near 1, Vzz's sign and axis say little."]}, "run_times": {"this_property": ["r²SCAN single point with electric field gradients, 2 runs (20 atoms): 16 s (324 k-points) and 30 s (640 k-points) on 16 vCPUs (Intel Xeon).", "r²SCAN single point (20 atoms, 324 k-points): 14 s on 16 vCPUs (AMD EPYC).", "Together these used 16 vCPU-minutes."]}}